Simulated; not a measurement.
{"formula": "CsScUS5", "space_group": "Cmcm", "property": "Bader charges", "method": {"name": "r²SCAN+rVV10, with Bader's analysis of the density", "program": "our DFT code", "known_error": "In our tests on over 100 crystals, our DFT code's and VASP's mean charges of an element differed by 0.01 e in the median, and by about 0.3 e at most, in perchlorates, where our DFT code's match a calculation with all the electrons."}, "notes": ["Sites are numbered by element in the order of the structure's list, and are given only where an element's atoms differ by 0.05 e or more.", "A Bader charge is not an oxidation state: in a salt it's usually smaller, and in an alloy it also counts how the atoms share the space.", "Our own script averages the atoms' charges, and gives any maximum of the density on a bond between two like atoms of a non-metal or metalloid to those atoms.", "The values leave out spin–orbit coupling.", "The remaining notes are on the crystal's structure and ground state.", "A partly filled 5f shell has several states in r²SCAN, and a calculation can end in one that is up to 0.1 eV per atom above the lowest, with another gap and another ranking of the magnetic orders.", "The ground state's moments on uranium are the spins alone, without the orbital moments that spin–orbit coupling brings. The real moments on uranium, and their order, may be quite different, or they may vanish.", "r²SCAN puts the filled 5f levels of uranium too high and the empty ones too low, so the real gap may be much wider than r²SCAN's.", "With spin–orbit coupling a gap in r²SCAN+rVV10 is usually too narrow, so it needn't be nearer the real one than the gap without.", "r²SCAN+rVV10 can choose the wrong magnetic order, or give one to a crystal that really has none."], "structure": {"cell": {"a": 3.883, "b": 20.915, "c": 10.113}, "sites": [["Cs", "4c", 0, 0.1619, 0.25], ["Sc", "4a", 0, 0, 0], ["U", "4c", 0, 0.3837, 0.25], ["S", "4c", 0, 0.9777, 0.25], ["S", "8f", 0, 0.1995, 0.6468], ["S", "8f", 0, 0.4177, 0.5153]], "relaxed_in": "r²SCAN+rVV10", "starting_structure": "a calculated one, made by putting other elements into a structure from the Materials Project or the Crystallography Open Database and relaxing it with the learned potential PET-OMat"}, "values": {"mean_charges_e": {"Cs": 0.82, "Sc": 1.88, "U": 2.09, "S": -0.96}, "charges_of_unlike_sites_e": {"S1": -1.21, "S2": -0.57, "S3": -1.22}, "mean_basin_volumes_Å3": {"Cs": 34.9, "Sc": 10.2, "U": 18.4, "S": 28.3}}, "ground_state": {"method": "r²SCAN+rVV10", "program": "our DFT code", "energy_above_hull_meV_per_atom": 0, "magnetic_order": "antiferromagnetic"}, "run_times": {"this_property": ["Our DFT code, r²SCAN+rVV10 single point with Bader charges (32 atoms, 80 k-points, spin-polarised): 14 min on 16 vCPUs (AMD EPYC)."]}}